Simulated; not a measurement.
{"formula": "Ba2MgIn", "space_group": "Fm-3m", "property": "Bader charges", "method": {"name": "r²SCAN, with Bader's analysis of the density", "program": "our DFT code", "known_error": "In our tests on over 100 crystals, our DFT code's and VASP's mean charges of an element differed by 0.01 e in the median, and by about 0.3 e at most, in perchlorates, where our DFT code's match a calculation with all the electrons."}, "notes": ["A Bader charge is not an oxidation state: in a salt it's usually smaller, and in an alloy it also counts how the atoms share the space.", "Our own script averages the atoms' charges, and gives any maximum of the density on a bond between two like atoms of a non-metal or metalloid to those atoms.", "Electrons between the atoms, as in an electride, count as an atom's unless the density has a maximum there."], "caution": "The crystal's structure or ground state is in some doubt; see the notes after the results.", "structure": {"cell": {"a": 8.598}, "sites": [["Ba", "8c", 0.25, 0.25, 0.25], ["Mg", "4a", 0, 0, 0], ["In", "4b", 0.5, 0.5, 0.5]], "relaxed_in": "r²SCAN", "starting_structure": "a calculated one from the Materials Project"}, "values": {"mean_charges_e": {"Ba": 1.02, "Mg": -0.51, "In": -1.54}, "mean_basin_volumes_Å3": {"Ba": 33.5, "Mg": 39.1, "In": 52.7}}, "ground_state": {"method": "r²SCAN", "program": "our DFT code", "energy_above_hull_meV_per_atom": 70, "magnetic_order": "none"}, "notes_on_the_results": {"notes": ["The remaining notes are on the crystal's structure and ground state.", "The crystal lies 70 meV per atom above another structure of this formula, one from Alexandria in space group Cmcm."]}, "run_times": {"this_property": ["Our DFT code, r²SCAN single point with Bader charges (4 atoms, 11×11×11 k-mesh): 10 s on 4 vCPUs (AMD EPYC)."]}}